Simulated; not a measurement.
{"material": "α-In₂Se₃-type In₂S₃ (fourfold side up) on α-In₂Se₃-type In₂S₃ (fourfold side down), antiparallel", "series": ["α-In₂Se₃-type In₂S₃ (fourfold side up) on α-In₂Se₃-type In₂S₃ (fourfold side down), antiparallel: the biaxial strain changes", "α-In₂Se₃-type In₂S₃ (fourfold side up) on α-In₂Se₃-type In₂S₃ (fourfold side down), antiparallel: the vertical pressure changes", "One layer on α-In₂Se₃-type In₂S₃ (fourfold side down), antiparallel, on a common lattice: the upper layer changes", "α-In₂Se₃-type In₂S₃ (fourfold side up) on one layer, antiparallel, on a common lattice: the lower layer changes", "Bilayers of one compound, of α-In₂Se₃'s type, in which one layer is the mirror image of the other: the compound changes"], "method": "Plane-wave PAW DFT in VASP, with static nuclei and a dipole correction, for a free-standing stack. It's relaxed in r²SCAN+rVV10 at 380 eV and 12×12 k-points, and again in each of rev-vdW-DF2, optB86b-vdW and LDA, on that method's own lattice. The lattice is the lone layer's. HSE06-D3(BJ) gives single points on the r²SCAN+rVV10 structures, at 350 eV and 6×6 k-points. Levels are generalised Kohn–Sham ones, on the mesh and the lines of symmetry, or for HSE06 on its mesh and at the main method's edges and valleys. Spin–orbit coupling is left out unless it's named, and starts with spin were tried in r²SCAN+rVV10. Each layer's type of structure is assumed, and it may never have been made in that form. The whole upper layer is shifted along the cell's long diagonal, and at each shift only its mean place in the plane is held. Each stacking keeps its symmetry, which in the hollows is threefold. Barriers and stresses are read from a Fourier series through those energies and slopes. Real bilayers switch by moving their walls, so the barrier gives no coercive field. The FFT grids are set by hand, so that compared runs share them, and VASP warns wherever one is under its accurate size.", "definitions": "In the eclipsed stacking the facing anions lie over each other, and the hollow ones are a third and two thirds of the cell's long diagonal from it. A stacking's letters are its planes' sites from the bottom, with capitals for the anions and a space between layers. Two layers are parallel if the sites run the same way from the first plane of each to its second. The binding energy is against the layers alone on the same lattice, per area of one interface, and a spacing is between the facing planes of atoms. The potential's step is the electrostatic potential in the vacuum above less that below, and so is positive where the dipole points up. An electron's vacuum level is that much higher below than above. The polarisation is the dipole per area, which is ε₀ times the step. The moved electrons are those that cross the middle of a gap as the layers are put together.", "known_errors": ["Against measurements, r²SCAN+rVV10's mean absolute error, as a share of their mean, is 16% for the steps of BN's and four dichalcogenides' parallel stacks of 2 to 6 layers (chiefly Wang et al., arXiv:2108.07659, and Cao et al., arXiv:2407.20303; 14 values, mostly too low; 18% in changes between like cases, with 13 of 16 the right way; mark met); 2.8% for a BN bilayer's steps up to 1.7 GPa (arXiv:2609.30491; 5 values, mostly too high; 13% in changes between like cases, with 10 of 10 the right way; mark met); 6% for the splittings at K between the layers of WSe₂ (2 values; 36% in changes between like cases, with 1 of 1 the right way; mark met); 7% for bilayers' shear modes (10 values, mostly too low; 29% in changes between like cases, with 4 of 4 the right way; mark met); 6% for their breathing modes (7 values, mostly too low; 48% in changes between like cases, with 5 of 5 the right way; mark met); 51% for a shear wall's width in WS₂ (Weston et al., arXiv:1911.12664, who don't define it; 1 value, too high; mark missed); 0.3% for hexagonal layers' lattice constants, against their bulk crystals' (11 values, mostly too high; 2.2% in changes between like cases, with 53 of 53 the right way; mark met); 1.6% for the distances between layers' middles, against their bulk crystals' (13 values, mostly too high; 3.4% in changes between like cases, with 67 of 67 the right way; mark met). The marks are our own, and were set beforehand.", "Barriers and binding energies weren't checked against measurements. In an early sample of these bilayers, the bridge's energy differs from the RPA's by 6% (40 cases, and 30% at worst) in r²SCAN+rVV10, and by 77% (40 cases, mostly above, and 124% at worst) in HSE06-D3(BJ). Neither the RPA nor HSE06-D3(BJ) has its own spacings, on which that energy depends steeply.", "The LDA has no long-range dispersion. Its binding energies in an early sample of bilayers differ from r²SCAN+rVV10's by 34% (144 cases, mostly below, and 50% at worst).", "In an early sample, Quantum ESPRESSO differs from VASP by 7% (47 cases, mostly below, and at worst −9.9 against +1.9 mV) in the step, and 11% (56 cases, mostly below, and 18% at worst) in the bridge's energy. Each such percentage is the sum of the differences' sizes over the sum of the values'. A later case can differ by more than the sample's worst.", "A Janus layer's own step differs between the codes through Quantum ESPRESSO's potentials, which were made for PBE. In one MoSSe layer its step is 11% under VASP's with PseudoDojo's and 5% over with SG15's, while harder potentials move VASP's by under 2%.", "Band edges and gaps weren't checked against measurements. These methods' gaps, HSE06's included, are usually under a free layer's quasiparticle gap.", "Sliding needn't be the easiest way out of a hollow, since a layer of this type can also change into its β form. "], "doubts": ["Some of these results are doubtful; see the notes after them."], "layers_from_the_bottom": [{"layer": "α-In₂Se₃-type In₂S₃ (fourfold side down)", "structure": "of α-In₂Se₃'s type", "r²SCAN+rVV10": {"own_lattice_constant_A": 3.868, "strain_percent": 0.0, "size_of_its_own_step_V": 1.64}}, {"layer": "α-In₂Se₃-type In₂S₃ (fourfold side up)", "structure": "of α-In₂Se₃'s type", "r²SCAN+rVV10": {"own_lattice_constant_A": 3.868, "strain_percent": 0.0, "size_of_its_own_step_V": 1.64}}], "symmetry": "The two hollow stackings are each other's mirror images, with the same energy and opposite dipoles. So only the first is listed, and the bridge and the eclipsed stacking have no vertical dipole.", "lattice_constant_A": {"r²SCAN+rVV10": 3.868, "rev-vdW-DF2": 3.891, "optB86b-vdW": 3.882, "LDA": 3.824}, "binding_energy_in_the_lower_hollow_meV_per_A2": {"r²SCAN+rVV10": 16.19, "LDA": 10.14}, "stackings": {"first hollow": {"sites": "AbBcA BaCcB", "spacing_A": {"r²SCAN+rVV10": 2.986, "rev-vdW-DF2": 2.893, "optB86b-vdW": 2.895, "LDA": 2.765}, "potential's_step_mV": {"r²SCAN+rVV10": -3.7, "rev-vdW-DF2": 10.9, "optB86b-vdW": 9.1, "LDA": 17.6, "HSE06-D3(BJ)": -9.7}, "upward_force_left_on_the_upper_layer_eV_per_A_per_cell": {"HSE06-D3(BJ)": -0.079}, "electrons_moved_up_1e12_per_cm2": {"r²SCAN+rVV10": [-0.29]}, "rise_of_the_mean_potential_at_the_atoms_between_the_layers_mV": {"r²SCAN+rVV10": -3.8, "rev-vdW-DF2": 10.5, "rev-vdW-DF2 with spin–orbit coupling": 10.8, "optB86b-vdW": 8.9, "LDA": 17.3, "HSE06": -10.1}, "shear_mode_of_rigid_layers_per_cm": {"r²SCAN+rVV10": 15.3, "rev-vdW-DF2": 15.5, "optB86b-vdW": 15.6, "LDA": 16.4}, "breathing_mode_of_rigid_layers_per_cm": {"r²SCAN+rVV10": 25.8, "rev-vdW-DF2": 25.9, "optB86b-vdW": 26.0, "LDA": 26.9}, "gap_eV": {"r²SCAN+rVV10": 1.441, "rev-vdW-DF2": 0.891, "rev-vdW-DF2 with spin–orbit coupling": 0.887, "optB86b-vdW": 0.944, "LDA": 0.866, "HSE06": 1.932}, "valence_and_conduction_edges_against_the_vacuum_above_eV": {"r²SCAN+rVV10": [-5.681, -4.24], "rev-vdW-DF2": [-5.638, -4.747], "rev-vdW-DF2 with spin–orbit coupling": [-5.632, -4.745], "optB86b-vdW": [-5.605, -4.661], "LDA": [-5.473, -4.608], "HSE06": [-5.995, -4.064]}, "their_places": {"r²SCAN+rVV10": ["0.39 of the way from Γ to K, with 50% and 50% on the layers from the bottom", "Γ, with 52% and 48% on the layers from the bottom"], "rev-vdW-DF2 with spin–orbit coupling": ["0.41 of the way from Γ to K, with 51% and 49% on the layers from the bottom", "Γ, with 50% and 50% on the layers from the bottom"], "HSE06": ["0.39 of the way from Γ to K, with 50% and 50% on the layers from the bottom", "Γ, with 53% and 47% on the layers from the bottom"]}}, "bridge": {"sites": "midway between the hollows", "energy_over_the_first_hollow_meV_per_cell": {"r²SCAN+rVV10": 21.46, "LDA": 22.7, "HSE06-D3(BJ)": 30.63}, "spacing_A": {"r²SCAN+rVV10": 3.131, "LDA": 2.922}, "upward_force_left_on_the_upper_layer_eV_per_A_per_cell": {"HSE06-D3(BJ)": -0.078}}, "eclipsed": {"sites": "AbBcA AcBbA", "energy_over_the_first_hollow_meV_per_cell": {"r²SCAN+rVV10": 94.13, "optB86b-vdW": 100.79, "LDA": 85.74, "HSE06-D3(BJ)": 140.13}, "spacing_A": {"r²SCAN+rVV10": 3.785, "rev-vdW-DF2": 3.692, "optB86b-vdW": 3.687, "LDA": 3.641}, "upward_force_left_on_the_upper_layer_eV_per_A_per_cell": {"HSE06-D3(BJ)": -0.07}}}, "sliding_between_the_hollows": {"change_in_the_step_from_the_first_to_the_second_mV": {"r²SCAN+rVV10": 7.3, "rev-vdW-DF2": -21.7, "optB86b-vdW": -18.2, "LDA": -35.2, "HSE06-D3(BJ)": 19.5}, "half_the_change_in_polarisation_pC_per_m": {"r²SCAN+rVV10": 0.033, "rev-vdW-DF2": 0.096, "optB86b-vdW": 0.081, "LDA": 0.156, "HSE06-D3(BJ)": 0.086}, "methods_agree_on_that_change's_sign": "no", "barrier_from_the_lower_hollow_meV_per_cell": {"r²SCAN+rVV10": 21.46, "LDA": 22.7}, "barrier_from_the_lower_hollow_meV_per_A2": {"r²SCAN+rVV10": 1.657, "LDA": 1.792}, "largest_shear_stress_out_of_the_lower_hollow_MPa": {"r²SCAN+rVV10": 376.0, "optB86b-vdW": 391.0, "LDA": 404.0}}, "lone_wall_between_opposite_domains": {"model": "These are worked out from each method's sliding curve and the layer's stiffness, by the continuum Frenkel–Kontorova model of two flat sheets that share the strain, and not from a cell with a wall in it. A shear wall runs along the slip, and a tensile one across it. The width is the slip over its steepest gradient.", "layer's_C11_and_C12_N_per_m": {"r²SCAN+rVV10": [87.1, 32.7], "rev-vdW-DF2": [78.2, 28.0], "optB86b-vdW": [78.9, 28.6], "LDA": [82.9, 33.3]}, "shear_wall's_energy_eV_per_nm": {"r²SCAN+rVV10": 0.766, "rev-vdW-DF2": 0.754, "optB86b-vdW": 0.748, "LDA": 0.752}, "shear_wall's_width_nm": {"r²SCAN+rVV10": 3.57, "rev-vdW-DF2": 3.4, "optB86b-vdW": 3.39, "LDA": 3.24}, "tensile_wall's_energy_eV_per_nm": {"r²SCAN+rVV10": 1.371, "rev-vdW-DF2": 1.331, "optB86b-vdW": 1.325, "LDA": 1.375}, "tensile_wall's_width_nm": {"r²SCAN+rVV10": 6.4, "rev-vdW-DF2": 6.01, "optB86b-vdW": 6.0, "LDA": 5.93}}, "r²SCAN+rVV10_along_the_long_diagonal": {"shift_from_the_eclipsed_stacking_A": [0.0, 1.116, 2.233, 2.791, 3.349], "energy_meV_per_cell": [94.13, 55.16, 0.0, 11.16, 21.46], "spacing_A": [3.785, 3.305, 2.986, 3.046, 3.131], "potential's_step_mV": [0.0, -12.1, -3.7, 2.2, 0.0]}, "r²SCAN+rVV10_structure_in_the_first_hollow": {"cell_A": [[3.3495, -1.9338, 0.0], [3.3495, 1.9338, 0.0], [0.0, 0.0, 30.0]], "fractional_positions": {"S": "0.0000 0.0000 0.2382; 0.3333 0.3333 0.3559; 0.0000 0.0000 0.4502; 0.3333 0.3333 0.5498; 0.6667 0.6667 0.6441; 0.3333 0.3333 0.7618", "In": "0.3333 0.3333 0.2765; 0.6667 0.6667 0.4102; 0.0000 0.0000 0.5898; 0.6667 0.6667 0.7235"}}, "notes_on_the_results": {"doubts": ["A layer's own planes slip into another stacking at these shifts from the eclipsed one, with these energies a cell over the first hollow: in optB86b-vdW at 1.1 Å (−45 meV). Holding its mean place shears it, which can set that off. Those points are left out below, and where one lies between the hollows no barrier, stress or wall is given. In the hollows the layers may keep their form only by symmetry."]}, "run_times": ["r²SCAN+rVV10 relaxation in VASP, 3 runs (5 atoms): 184 to 215 s each on 8 vCPUs (AMD EPYC).", "r²SCAN+rVV10 relaxation in VASP, 10 runs (5 to 10 atoms): 323 to 2,108 s each on 16 vCPUs (AMD EPYC, Intel Xeon).", "r²SCAN+rVV10 single point and bands in VASP (10 atoms): 313 s on 16 vCPUs (AMD EPYC).", "r²SCAN+rVV10 single points in VASP (10 atoms): 850 s on 16 vCPUs (AMD EPYC).", "rev-vdW-DF2 relaxation in VASP, 6 runs (5 to 10 atoms): 113 to 809 s each on 8 vCPUs (AMD EPYC, Intel Xeon).", "rev-vdW-DF2 relaxation in VASP, 3 runs (10 atoms): 442 to 1,700 s each on 16 vCPUs (AMD EPYC).", "rev-vdW-DF2 single point and bands in VASP (10 atoms): 146 s on 16 vCPUs (AMD EPYC).", "rev-vdW-DF2 single point and bands with spin–orbit coupling in VASP (10 atoms): 428 s on 32 vCPUs (Intel Xeon).", "rev-vdW-DF2 single points in VASP (10 atoms): 803 s on 8 vCPUs (AMD EPYC).", "optB86b-vdW relaxation in VASP, 6 runs (5 to 10 atoms): 209 to 587 s each on 8 vCPUs (AMD EPYC, Intel Xeon).", "optB86b-vdW relaxation in VASP, 4 runs (10 atoms): 462 to 1,940 s each on 16 vCPUs (AMD EPYC, Intel Xeon).", "optB86b-vdW single point and bands in VASP (10 atoms): 239 s on 16 vCPUs (AMD EPYC).", "optB86b-vdW single points in VASP (10 atoms): 671 s on 8 vCPUs (AMD EPYC).", "LDA relaxation in VASP, 6 runs (5 to 10 atoms): 53 to 392 s each on 8 vCPUs (AMD EPYC, Intel Xeon).", "LDA relaxation in VASP, 3 runs (10 atoms): 430 to 1,244 s each on 16 vCPUs (AMD EPYC).", "LDA single point and bands in VASP (10 atoms): 133 s on 16 vCPUs (AMD EPYC).", "LDA single points in VASP (10 atoms): 598 s on 8 vCPUs (AMD EPYC).", "HSE06-D3(BJ) single point in VASP, 3 runs (10 atoms): 813 to 1,857 s each on 32 vCPUs (AMD EPYC).", "r²SCAN+rVV10 single points with spin in VASP (10 atoms): 837 s on 16 vCPUs (AMD EPYC).", "r²SCAN+rVV10 single points of the layers, together and alone, in VASP (10 atoms): 404 s on 16 vCPUs (AMD EPYC)."]}